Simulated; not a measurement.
{"formula": "Ti4Ru3Zn", "space_group": "Pmmm", "property": "Bader charges", "method": {"name": "r²SCAN, with Bader's analysis of the density", "program": "our DFT code", "known_error": "In our tests on over 100 crystals, our DFT code's and VASP's mean charges of an element differed by 0.01 e in the median, and by about 0.3 e at most, in perchlorates, where our DFT code's match a calculation with all the electrons."}, "notes": ["Sites are numbered by element in the order of the structure's list, and are given only where an element's atoms differ by 0.05 e or more.", "A Bader charge is not an oxidation state: in a salt it's usually smaller, and in an alloy it also counts how the atoms share the space.", "Our own script averages the atoms' charges, and gives any maximum of the density on a bond between two like atoms of a non-metal or metalloid to those atoms.", "Electrons between the atoms, as in an electride, count as an atom's unless the density has a maximum there."], "structure": {"cell": {"a": 3.082, "b": 4.349, "c": 8.712}, "sites": [["Ti", "1a", 0, 0, 0], ["Ti", "1c", 0, 0, 0.5], ["Ti", "2r", 0, 0.5, 0.2459], ["Ru", "1f", 0.5, 0.5, 0], ["Ru", "2s", 0.5, 0, 0.2507], ["Zn", "1h", 0.5, 0.5, 0.5]], "relaxed_in": "r²SCAN", "starting_structure": "a calculated one from the Alexandria database"}, "values": {"mean_charges_e": {"Ti": 1.39, "Ru": -1.58, "Zn": -0.82}, "charges_of_unlike_sites_e": {"Ti1": 1.45, "Ti2": 1.33, "Ti3": 1.39, "Ru1": -1.48, "Ru2": -1.63}, "mean_basin_volumes_Å3": {"Ti": 9.7, "Ru": 20.6, "Zn": 16.4}}, "ground_state": {"method": "r²SCAN", "program": "our DFT code", "energy_above_hull_meV_per_atom": 31, "magnetic_order": "none"}, "run_times": {"this_property": ["Our DFT code, r²SCAN single point with Bader charges (8 atoms, 704 k-points): 17 s on 4 vCPUs (AMD EPYC)."]}}